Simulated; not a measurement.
{"step": "CH3C(CH2)CH2* → CH3C(CH)CH2* + H*", "face": "IrAl(110)", "about": "Part of a network of reactions for the thermal atomic layer deposition of IrAl on itself. The slab was cut from the crystal at rev-vdW-DF2's lattice (a = 3.006 Å), and is 6.5 Å thick, with its lowest 50% of atoms held and Al and Ir outermost. In rev-vdW-DF2 it had the lowest surface energy, by only 1 to 3%, of 8 endings of 5 low-index faces that aren't polar, each in its smallest cell, at chemical potentials midway between those of the film's equilibria with its two neighbouring solids. In rev-vdW-DF2's tests of this slab with Cl, CO and an adatom, a finer k-mesh than the energies' moved an energy of adsorption by up to 0.04 eV (2.2%), a wider cell (where the site was the same) by 0.02 eV (1.0%), and more held layers by 0.08 eV (4.1%), where the percentages are of those energies' mean size.", "method": "Plane-wave PAW DFT in our DFT code. rev-vdW-DF2 made the structures and vibrations, from starts that learned potentials proposed, and r²SCAN+rVV10, optB88-vdW and RPBE are single points on those structures. optB88-vdW is close kin to rev-vdW-DF2, so their agreement shows little, and RPBE has no dispersion, so it binds large fragments too weakly. A star marks what is adsorbed. Each fragment is alone in its cell on a clean face, where a film that grows is crowded and rough. Energies are electronic, with no zero-point energy unless they say so. The slab is Al32Ir32, with its lowest 32 atoms held, in a cell of 1.02 nm² by 25 Å, with a dipole correction. Its k-mesh is 2×2 shifted for structures and 3×3 for energies, which are extrapolated from a Gaussian smearing of 0.2 eV. Each energy had a search for lower electronic states. rev-vdW-DF2's also tested for a magnet, and the other methods have spin only where it found one. Wavenumbers are with the slab held still, so by the reduced mass the stretch of a bond to one of its atoms is too low, by up to about half where that atom is much the lighter. Reactants and products are each at their lowest found, and apart, from runs that aren't among those timed here. Atoms count as bonded within 1.22 times the sum of their covalent radii plus 0.1 Å, and hollows of different stacking aren't told apart.", "search": "The learned potential PET-MAD began 18 scans and 40 guesses with the bonds half made, and refined the lowest, which it also tried at 24 other places. Another learned potential climbed from 32 copies of the lowest tops. DFT tried 2 of the lowest paths, and a lower one may exist. Moves between sites and conformers are taken to be faster than the step. One calculator jumped between all these structures, which is the likely cause of any warning on its trajectory's energy.", "known_errors": ["Against 15 barriers of small molecules on Ru, Rh, Ir and NiAl, derived from measurements (three are those of functionals that match molecular beams, one of them RPBE), the mean absolute error was 0.41 eV (46% of the mean size) in rev-vdW-DF2, 0.50 (55%) in r²SCAN+rVV10, 0.35 (39%) in optB88-vdW and 0.16 (18%) in RPBE. On average rev-vdW-DF2 put the 7 from the gas 0.56 eV (77%) too low, the 5 splittings on the surface 0.29 eV (31%) too low and the 3 recombinations 0.28 eV (22%) too high. In rev-vdW-DF2, 29 differences between them of over 0.2 eV (0.87 on average) were 58% off, and 86% had the right sign. So rev-vdW-DF2 missed our pass mark (0.2 eV and 25%, with differences under 50% off and 85% right in sign). RPBE met it. Trends between faces are barely tested. No measured case had a halogen, a precursor or a large ligand, or was on Mo or a silicide.", "A random 162 steps were searched again on PET-MAD alone, about three times as hard and from another seed. In rev-vdW-DF2 its top was over 0.1 eV lower (about 14% of a typical barrier) in 24, and that much higher in 11. Only 10 of the lower ones were converged saddles that lead to the products, and those were at most 0.5 eV lower.", "As a test of the program alone, VASP made r²SCAN+rVV10 single points on the same structures for 1099 steps of smaller fragments without spin. Its barriers differed from our DFT code's by a mean 0.004 eV (0.6% of their mean size), and by at most 0.03."], "outcome": "The top is a saddle that was converged on DFT's forces, with a negative curvature along its mode. DFT relaxations from its two sides gave the structures before and after it. Those could stop at 0.05 eV/Å, so either may be a shelf and no true minimum.", "top_above_the_reactants_eV": {"rev-vdW-DF2": 0.71, "r²SCAN+rVV10": 0.69, "optB88-vdW": 0.76, "RPBE": 0.66, "range": "0.10 eV, 14% of their mean size (0.07 eV without RPBE)"}, "reaction_energy_eV": {"rev-vdW-DF2": 0.1, "r²SCAN+rVV10": 0.06, "optB88-vdW": 0.12, "RPBE": 0.05, "range": "0.07 eV, of values near zero (0.06 eV without RPBE)", "signs": "agree"}, "rates": {"about": "By transition-state theory, at kT/h over the highest in free energy of the top and the two sides, with no tunnelling, diffusion or count of equivalent paths. Where two fragments meet, a constant is per site, and is to be multiplied by both coverages. The adsorbate's atoms vibrate harmonically on a rigid slab, with imaginary modes and those under 50 cm⁻¹ raised to that, which understates the entropy of what is loosely bound.", "°C": [200, 300, 400], "forward": {"rev-vdW-DF2_zero_point_change_to_the_top_eV": -0.15, "rev-vdW-DF2_prefactor_over_the_top_at_300_°C_per_s": "1.3e+13", "log10_rate_constant_per_s": {"rev-vdW-DF2": [7.1, 8.2, 9.0], "r²SCAN+rVV10": [7.3, 8.4, 9.2], "optB88-vdW": [6.6, 7.8, 8.6], "RPBE": [7.6, 8.6, 9.3], "range": [1.0, 0.8, 0.7], "range_without_RPBE": [0.7, 0.6, 0.6]}}, "backward": {"rev-vdW-DF2_zero_point_change_to_the_top_eV": 0.0, "rev-vdW-DF2_prefactor_over_the_top_at_300_°C_per_s": "3.0e+12", "log10_rate_constant_per_s": {"rev-vdW-DF2": [5.9, 7.1, 7.9], "r²SCAN+rVV10": [5.8, 7.0, 7.8], "optB88-vdW": [5.7, 6.9, 7.7], "RPBE": [5.9, 7.1, 7.9], "range": [0.2, 0.2, 0.2], "range_without_RPBE": [0.2, 0.2, 0.2]}}}, "in_rev-vdW-DF2": {"apart": {"CH3C(CH2)CH2*": "C to 1 Ir (×3)", "CH3C(CH)CH2*": "C to 1 Al and 1 Ir; C to 1 Al; C to 1 Ir", "H*": "H to 1 Ir"}, "along_the_path": {"before": {"eV_against_the_top_on_the_structures_mesh": -0.72, "parting_C5–H6_Å": 1.1, "bonded": "C to 1 Ir (×3)"}, "top": {"eV_against_the_top_on_the_structures_mesh": 0.0, "parting_C5–H6_Å": 1.48, "bonded": "C to 1 Ir; C to 1 Al and 1 Ir; H to 1 Ir"}, "after": {"eV_against_the_top_on_the_structures_mesh": -0.38, "parting_C5–H6_Å": 2.37, "bonded": "C to 1 Ir; C to 1 Al; C to 1 Al and 1 Ir; H to 1 Ir"}}, "at_the_top": {"bonds_to_the_slab_Å": {"C1–Ir(s)": [2.17], "C5–Ir(s)": [2.16], "C5–Al(s)": [2.36], "H6–Ir(s)": [1.67]}, "own_bonds_Å": {"C1–C4": 1.48, "C4–C5": 1.38, "C4–C8": 1.5}, "bader_charge_e": -0.45, "bader_charges_e": {"C1": -0.14, "C4": -0.05, "C5": -0.39, "C8": 0.02}, "work_function_eV": {"clean": 5.22, "with_it": 4.43}, "d_band_centre_of_the_bonded_atoms_when_clean_eV": -1.69, "largest_move_of_a_slab_atom_Å": 0.18, "wavenumbers_cm-1": "747i 72 92 148 181 236 308 330 443 547 586 625 685 852 887 958 990 1042 1091 1153 1283 1347 1393 1411 1420 1476 1864 2899 2922 2973 2980 3014 3023", "structure_Å": "C1 0.00 0.00 1.99; H2 -0.92 0.48 2.38; H3 0.85 0.53 2.45; C4 -0.01 -1.43 2.38; C5 -0.83 -2.36 1.77; H6 -2.19 -1.83 1.55; H7 -0.88 -3.34 2.25; C8 0.87 -1.84 3.53; H9 0.60 -1.26 4.43; H10 1.92 -1.60 3.29; H11 0.80 -2.91 3.75; Ir(s) -0.20 0.35 -0.14; Al(s) 0.73 -2.18 0.00; Ir(s) -1.92 -2.09 -0.08"}}, "run_times": ["a search for a fragment's poses with the learned potential PET-MAD (75 atoms): 367 s on 16 vCPUs (AMD EPYC).", "a search for a step's saddles with the learned potential PET-MAD (75 atoms): 729 s on 16 vCPUs (AMD EPYC).", "rev-vdW-DF2 search for a saddle and its ends in our DFT code, with the learned potential PET-MAD choosing the steps (75 atoms): 1,752 s on 16 vCPUs (Intel Xeon).", "rev-vdW-DF2 relaxation of a slab in our DFT code (64 atoms): 18 s on 16 vCPUs (AMD EPYC).", "rev-vdW-DF2 single point on a slab in our DFT code, with a search for lower electronic states, 3 runs (64 to 75 atoms): 13 to 624 s each on 16 vCPUs (AMD EPYC, Intel Xeon).", "r²SCAN+rVV10 single point on a slab in our DFT code, with a search for lower electronic states, 2 runs (64 to 75 atoms): 79 to 93 s each on 16 vCPUs (AMD EPYC).", "optB88-vdW single point on a slab in our DFT code, with a search for lower electronic states, 2 runs (64 to 75 atoms): 30 to 42 s each on 16 vCPUs (AMD EPYC).", "RPBE single point on a slab in our DFT code, with a search for lower electronic states, 2 runs (64 to 75 atoms): 19 to 82 s each on 16 vCPUs (AMD EPYC, Intel Xeon).", "searches for saddles and their ends with a learned potential, and not DFT (75 atoms): 18 s on one shared H100.", "rev-vdW-DF2 force constants of an adsorbate by finite differences in our DFT code, 2 runs (75 atoms): 542 to 790 s each on 16 vCPUs (Intel Xeon)."]}